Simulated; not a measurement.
{"formula": "Na2CeThTe4", "space_group": "P2/m", "property": "Bader charges", "method": {"name": "r²SCAN+rVV10, with Bader's analysis of the density", "program": "our DFT code", "known_error": "In our tests on over 100 crystals, our DFT code's and VASP's mean charges of an element differed by 0.01 e in the median, and by about 0.3 e at most, in perchlorates, where our DFT code's match a calculation with all the electrons."}, "notes": ["A Bader charge is not an oxidation state: in a salt it's usually smaller, and in an alloy it also counts how the atoms share the space.", "Our own script averages the atoms' charges, and gives any maximum of the density on a bond between two like atoms of a non-metal or metalloid to those atoms.", "Electrons between the atoms, as in an electride, count as an atom's unless the density has a maximum there.", "The values leave out spin–orbit coupling.", "The remaining notes are on the crystal's structure and ground state.", "r²SCAN leaves the 4f electron of trivalent Ce at the Fermi level, which can make an insulator a metal. A partly filled 4f shell has several states in r²SCAN, and a calculation can end in one that is up to 0.1 eV per atom above the lowest.", "r²SCAN+rVV10 can give a metal moments that are too large, or that the real one lacks, and can choose the wrong order."], "caution": "The crystal's structure or ground state is in some doubt; see the notes after the results.", "values": {"mean_charges_e": {"Na": 0.85, "Ce": 1.62, "Th": 1.92, "Te": -1.31}, "mean_basin_volumes_Å3": {"Na": 10.0, "Ce": 23.2, "Th": 25.2, "Te": 48.2}}, "structure": {"cell": {"a": 7.804, "b": 4.464, "c": 7.927, "beta": 108.81}, "sites": [["Na", "1a", 0, 0, 0], ["Na", "1e", 0.5, 0.5, 0], ["Ce", "1f", 0, 0.5, 0.5], ["Th", "1g", 0.5, 0, 0.5], ["Te", "2m", 0.2543, 0, 0.7476], ["Te", "2n", 0.2543, 0.5, 0.2524]], "relaxed_in": "r²SCAN+rVV10", "starting_structure": "a calculated one from the Alexandria database"}, "ground_state": {"method": "r²SCAN+rVV10", "program": "our DFT code", "energy_above_hull_meV_per_atom": 26, "magnetic_order": "ferromagnetic", "kind_of_order_is_decided_in_this_method": false}, "notes_on_the_results": {"notes": ["The remaining notes are on the crystal's structure and ground state.", "The magnetic order is undecided, since the states that were compared may fill their orbitals differently."]}, "run_times": {"this_property": ["Our DFT code, r²SCAN+rVV10 single point with Bader charges (8 atoms, 336 k-points, spin-polarised): 92 s on 16 vCPUs (Intel Xeon)."]}}